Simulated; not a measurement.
{"formula": "LiPbCrO4", "space_group": "Imma", "property": "refractive index and optical absorption", "method": {"name": "r²SCAN+U by independent particles, moved to HSE06's gap, without excitons, local fields, phonons or spin–orbit coupling", "program": "dft", "known_error": "We have no test on magnets, and in our tests on 54 other crystals with direct gaps over 1.2 eV, it missed the refractive index measured below the gap by 3% on average."}, "notes": ["In a magnet one shift for all transitions is crude, and those within an ion's own shell, which colour many such crystals, are missing. If p, d or f levels of Pb form a band edge, spin–orbit coupling mixes them, which can brighten a weak or forbidden transition, though not one that parity forbids.", "The onsets share the error of HSE06's gap. In our tests on 44 magnetic insulators of 3d metals, HSE06 missed the measured gap, mostly an edge of absorption, by 0.7 eV on average, and was usually too wide.", "The remaining notes are on the crystal's structure and ground state.", "In our tests on oxides, the gap in r²SCAN with a U missed measured ones by 0.5 eV on average, and was about as often too wide as too narrow.", "r²SCAN+U can choose the wrong magnetic order, or give one to a crystal that really has none."], "structure": {"cell": {"a": 5.988, "b": 6.54, "c": 8.726}, "sites": [["Li", "4e", 0, 0.25, 0.6178], ["Pb", "4a", 0, 0, 0], ["Cr", "4c", 0.25, 0.25, 0.25], ["O", "8h", 0, 0.0436, 0.2461], ["O", "8i", 0.2448, 0.25, 0.02]], "relaxed_in": "r²SCAN+U (U = 1 eV on Cr)", "starting_structure": "a calculated one from the Alexandria database"}, "values": {"refractive_index_at_long_wavelengths": 2.16, "electronic_permittivity": 4.68, "refractive_index_at_589_nm": 2.29, "refractive_index_at_589_nm_by_polarisation": {"along a": 2.24, "along b": 2.26, "along c": 2.37}, "birefringence_at_long_wavelengths": 0.095, "birefringence_at_589_nm": 0.136, "abbe_number": null, "onset_of_direct_absorption_at_1_per_μm_eV": 2.69, "onset_above_band_gap_eV": 0.36, "onset_of_direct_absorption_at_10_per_μm_eV": 3.49, "direct_absorption_at_589_nm_per_μm": 0, "efficiency_of_an_ideal_solar_cell_0.5_μm_thick_by_direct_absorption_percent": 8.9}, "ground_state": {"method": "r²SCAN+U", "program": "dft", "energy_above_hull_meV_per_atom": 104, "magnetic_order": "antiferromagnetic"}, "notes_on_the_results": {"notes": ["Every transition is moved up by 0.94 eV, which makes the least direct gap 2.37 eV, as in HSE06. The band gap in HSE06 is 2.33 eV, and without phonons nothing is absorbed between the two.", "The transition across r²SCAN+U's least direct gap is forbidden or nearly so: its Kane energy 2|p|²/m is under 0.01 eV. The first transition at that point whose mean Kane energy is 1 eV or more lies 1.41 eV higher.", "Direct absorption that is under 1 per μm, but can still matter in a thick piece, begins at the least direct gap of 2.37 eV.", "The polarisations' onsets lie close together: their spread, from where one reaches 1 per μm to where all do, is 0.03 eV.", "Up to 9 eV, the mean ε₂, smoothed by 0.1 eV, has peaks of 3.3 at 4.4 eV, 5.4 at 6.4 eV and 5.5 at 7.9 eV.", "The mean index rises by 0.1523 from 656 to 486 nm, for an Abbe number of 8.5, which doesn't count, since the crystal absorbs at or near those wavelengths.", "Sunlight (AM1.5G) offers 8.5 mA/cm² above the band gap of 2.33 eV, of which a film 500 nm thick on a mirror, with no reflection at its front, absorbs 4.8. With only the radiative loss of a perfect absorber with that gap, a film's efficiency would be 8.9%."]}, "run_times": {"this_property": ["HSE06 single point with band energies (28 atoms, 24 k-points, bands at 4 k-points, spin-polarised): 57 s on 16 vCPUs (Intel Xeon).", "r²SCAN+U single point with independent-particle optics (28 atoms, 120 k-points, 60-point k-mesh for the optics, 207 bands, k·p interpolation between the k-points, spin-polarised): 2.0 min on 16 vCPUs (Intel Xeon).", "r²SCAN+U single point with independent-particle optics (28 atoms, 120 k-points, 1 k-point for the optics, 56 empty bands, spin-polarised): 74 s on 16 vCPUs (Intel Xeon).", "Together these used 67 vCPU-minutes."]}}